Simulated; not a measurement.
{"formula": "Y2Al3Si2", "space_group": "C2/m", "property": "optical response and colour of a metal", "method": {"name": "r²SCAN", "program": "dft", "known_error": "In our tests on 21 metals, its reflectance near 633 nm missed the measured one by 4 percentage points in the median, but by 19 to 28 in copper, TiN and AuAl₂, and in an earlier test by 38 in VN."}, "notes": ["The spectrum is that of independent particles, without local fields or spin–orbit coupling. The free electrons' damping isn't calculated, but taken as 0.1 eV. The transitions between bands are smeared by 0.1 eV, and their lifetimes, which would smooth peaks and dips, are left out.", "A reflectance is a flat surface's at normal incidence, and the colour is that of its mirror reflection in daylight. They and ε are means over polarisations. The film is free-standing and has that mean ε, and the sunlight is AM1.5G. The sphere is far smaller than the wavelength, and a value for a range is a mean over photon energy.", "The lowest plasmon is taken as the first energy at which ε₁ rises through zero with an ε₂ under 2, or under 5 if that zero is sharp. The strongest peak of energy loss can lie far higher. Over 8 eV ε₁ often grazes zero, so the plasmon can be many eV wide, and another zero could have counted. Its energy hasn't been tested against measurement."], "values": {"unscreened_plasma_energy_of_free_electrons_eV": 4.3, "least_unscreened_plasma_energy_over_polarisations_eV": 3.85, "polarisation_of_plasmon_and_onset": "in the direction in which the crystal conducts best", "lowest_plasmon_eV": 15.49, "interband_onset_eV": null, "reflectance_percent": {"450 nm": 58, "550 nm": 57, "633 nm": 57, "650 nm": 57}, "permittivity_at_633_nm": {"ε1": 4.2, "ε2": 28}, "interband_ε2": {"0.5 eV": 34, "0.75 eV": 34, "1 eV": 33, "1.25 eV": 31, "1.5 eV": 29, "2 eV": 28, "3 eV": 20, "5 eV": 8.6}, "colour_CIELAB": {"L*": 80, "a*": 1, "b*": -1, "C*": 1}, "sunlight_absorbed_by_an_opaque_piece_percent": 41, "daylight_through_a_10_nm_film_percent": 16, "width_of_hyperbolic_range_eV": 0.0, "absorption_of_a_small_sphere_in_water_um2_per_um3": {"400 to 700 nm": 11, "700 to 1350 nm": 4.2}, "mean_interband_ε2_from_800_to_2500_nm": 32}, "structure": {"cell": {"a": 10.168, "b": 4.041, "c": 6.61, "beta": 101.09}, "sites": [["Y", "4i", 0.3797, 0, 0.6778], ["Al", "2a", 0, 0, 0], ["Al", "4i", 0.3066, 0, 0.1316], ["Si", "4i", 0.092, 0, 0.6414]], "relaxed_in": "r²SCAN", "starting_structure": "a measured one from the Crystallography Open Database"}, "ground_state": {"method": "r²SCAN", "program": "dft", "energy_above_hull_meV_per_atom": 0, "magnetic_order": "none"}, "notes_on_the_results": {"notes": ["The free electrons' plasma energy is 4.30 eV (4.7 at 36° from a, 4.4 along b and 3.9 at 25° from c). The plasmon is given for light polarised in the direction in which the crystal conducts best. That polarisation's ε₁ first rises through zero at 0.91 eV, but with an ε₂ of 31 that is too damped to count as a plasmon. The lowest zero that is sharp, or has little loss, is the plasmon at 15.49 eV.", "For light polarised in the direction in which the crystal conducts best, the ε₂ of the transitions between bands is already over 1 at 0.3 eV, the lowest energy that is looked at, so no onset is given. A clear window, in which it stays under 1 just above the plasmon, is looked for only where the plasmon lies under 5 eV.", "At 633 nm, depending on the polarisation, the reflectance runs from 54 to 60%, a contrast of 6 points.", "The absorption of a small sphere of it in water has no strong, clear peak between 0.5 and 5 eV, but rises to 54 μm² per μm³ by 5 eV. The sphere's plasmon needs ε₁ near −3.5 and a small ε₂.", "From 0.55 eV to 1.10 eV, ε₁ is negative for one polarisation and positive for another, and that is the widest of several such stretches. But to count as hyperbolic it has to be larger in size than ε₂ in both, and no such range is 0.05 eV wide. Within that stretch it comes nearest at 0.68 eV, where ε is −15 + 39i at 40° from a and 13 + 35i at 29° from c."]}, "run_times": {"this_property": ["r²SCAN single point with independent-particle optics (7 atoms, 576 k-points, 50 empty bands): 6.7 min on 4 vCPUs (Intel Xeon)."]}}